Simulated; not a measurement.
{"formula": "Ga4Al", "space_group": "P4/mmm", "property": "orbital make-up of the electronic states", "method": {"name": "r²SCAN, with Löwdin's projections of the states", "program": "our DFT code", "known_error": "In our tests on 61 crystals, our DFT code and VASP agreed within 0.05 eV on a centre and 1 point on a share nine times in ten, but another choice of orbitals often changes a share by 10 to 60% of itself, and typically moves a centre by 0.1 eV, or by 0.3 for an early metal's d and 0.7 for a metal's p."}, "notes": ["Our DFT code projects the states on free atoms' orbitals, made orthogonal by Löwdin's method, and our own script averages over energy, so counts and shares are approximate.", "A shell's centre is the mean energy of the middle 80% of its filled states, over all its element's atoms, and its marks are the means around their 10% and 90% points. Its count includes its share of the bonds, so a formally empty shell has one too.", "Energies are from the Fermi level, and states are counted down to −17 eV. A shell may have gaps between its marks, so its centre is a mean and needn't be a level. Weight in a distant band can pull a mark far out, and the centre too.", "Densities of states are of both spins, and are converged to about 5%, except beside narrow peaks and in dips. Those at the Fermi level are averaged over about 0.1 eV, so beside a steep edge they take in its tail.", "The rest of the states lies in shells that aren't named, such as most elements' outer s, or in no orbital, as between the atoms."], "structure": {"cell": {"a": 5.93, "c": 2.719}, "sites": [["Ga", "4j", 0.2805, 0.2805, 0], ["Al", "1b", 0, 0, 0.5]], "relaxed_in": "r²SCAN", "starting_structure": "a calculated one from the Alexandria database"}, "values": {"filled_shells": {"Ga 4s": {"electrons_per_atom": 1.1, "centre_eV": -5.83, "lower_mark_eV": -9.8, "upper_mark_eV": -1.5}, "Ga 4p": {"electrons_per_atom": 1.9, "centre_eV": -3.57, "lower_mark_eV": -8.7, "upper_mark_eV": -0.6}, "Al 3p": {"electrons_per_atom": 2.0, "centre_eV": -4.94, "lower_mark_eV": -9.1, "upper_mark_eV": -1.0}}, "states_at_the_fermi_level_per_eV_per_atom": 0.38, "mean_states_per_eV_per_atom_in_ranges_from_the_fermi_level": {"−1.5 to 0 eV": 0.39, "−0.3 to 0 eV": 0.39, "0 to 0.3 eV": 0.38, "0 to 1.5 eV": 0.38}, "shares_at_the_fermi_level_percent": {"Ga 4p": 70, "Ga 4s": 16, "Al 3p": 9, "the rest": 5}, "states_at_the_fermi_level_per_eV_per_atom_of_its_element": {"Ga 4s": 0.076, "Ga 4p": 0.33, "Al 3p": 0.17}}, "ground_state": {"method": "r²SCAN", "program": "our DFT code", "energy_above_hull_meV_per_atom": 94, "magnetic_order": "none"}, "notes_on_the_results": {"notes": ["Within 1.5 eV of the Fermi level the density of states, per eV and atom and averaged over about 0.1 eV, is highest (0.42) at +1.35 eV. Within 1.5 eV of the Fermi level it is lowest (0.33) at +0.50 eV.", "The remaining notes are on the crystal's structure and ground state.", "The crystal's relaxation began in space group P4/mcc with 10 atoms in the primitive cell, and ended within 0.03 Å of the higher symmetry of space group P4/mmm."]}, "run_times": {"this_property": ["Our DFT code, r²SCAN single point with density of states (5 atoms, 468 k-points, 2,904-point k-mesh for the density of states): 21 s on 4 vCPUs (AMD EPYC)."]}}